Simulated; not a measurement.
{"property": "hyperfine couplings of a paramagnetic defect, as ESR and ENDOR would see them", "host": "rock-salt MgO", "formula": "MgO", "defect": "P on a site of O", "symbol": "P_O", "charge": 0, "spin_S": "1/2", "method": "Every coupling is calculated by DFT, and not measured, in the plane-wave PAW program VASP 6.6.1 (a patched build), with the tensors as in Szász, Hornos, Marsman and Gali (Phys. Rev. B 88, 075202). Each is under its method's name: the screened hybrid HSE06; DD-PBE0, an unscreened hybrid with a share of 1/ε∞ = 0.333 of exact exchange (with ε∞ from r²SCAN in our DFT code); the meta-GGA r²SCAN; or the GGA PBEsol. With less exact exchange a trapped carrier tends to spread further. The cell has 160 sites, on r²SCAN's lattice from our DFT code, with the Γ point alone, a cutoff of 405 eV and the PAW files Mg_pv, O and P_GW. The starting structure and the spin came from an earlier search over sites, shapes and spins, in r²SCAN and HSE06 in our DFT code. HSE06 relaxed it at that spin, aiming at forces under 0.05 eV/Å. Each method was then made self-consistent at that one structure and spin, from HSE06's orbitals. The contact term includes VASP's perturbative term for the core's polarisation at O, which VASP finds with a GGA's potential in every method. It leaves out the frozen core's polarisation at Mg and P. The calculation is scalar-relativistic, with no spin–orbit coupling, and so has no g shift and no orbital term. It has no vibrations either. Nuclear spins, moments and abundances are from EasySpin's table, after Stone (IAEA INDC(NDS)-0658 and 0650).", "lab_check": "For nuclei other than transition-metal guests' own, the method passed its check against 73 measured couplings of 45 centres: HSE06's median error in a coupling's size was 7%, with 65 within 30%. DD-PBE0's was 7%, r²SCAN's 10% and PBEsol's 19%. HSE06's median error in 16 measured quadrupole couplings' sizes was 8%, and 58 of 71 centres had the point group of their source's model. Signs weren't checked, and many of the measured values were read from abstracts or from others' tables. Another 8 measured centres have no finished calculation.", "known_error": "In tests in HSE06 on a few centres, the largest coupling of the atom with the most spin changed by up to 7% in a cell twice as large (5 centres, in SiC, AlN, Si₃N₄ and HfO₂), by up to 3% with a higher cutoff and finer grids (9 centres), and by under 1% when relaxed further (10). In the first two of those tests, weaker couplings changed by up to 11% and 6%. All of those were at the Γ point. For five more centres in smaller cells of InGaZnO₄, In₂O₃ and ZnO, three of them at a mean-value point, the higher cutoff and finer grids changed none by over 4%. In narrower gaps the spin reaches further, and the errors are larger: for Se⁺ in Si, in PBEsol, 512 sites on a mesh changed the nearest Si's coupling by about 20%, and a weaker one by over a factor of two. Each PAW file was tested on a few small radicals or free ions, against all-electron X2C in PySCF in the same functional, with the coupling's operator by our own code. Each isotope below has VASP's error in a for the worst test with s-like spin, and for the worst with pure p or d spin, whose a comes from polarisation alone, where there was such a test. Those errors are percentages of the all-electron HSE06 value, and a positive one lies on the side away from zero. With p or d spin, much of r²SCAN's and PBEsol's difference from HSE06 in a is this error in the core's treatment, so b and the atoms' spins compare the functionals more fairly. The field gradients weren't tested in that way. Quadrupole couplings of B, Zn, Ga, Ge and In may be somewhat off. Searching 47 defects again, with three times the random moves, found a state that was over 0.1 eV lower at 5 of their 154 stable charges (3%), all in oxides.", "definitions": "Couplings are for H = S·A·I, with the state's whole spin S, and include the sign of the isotope's magnetic moment. The isotropic part a is the contact term. The axial part b is half of the dipolar principal value of largest size, so an axial tensor has a + 2b along its axis and a − b across it. At g = 2, 28.0 MHz splits a line by 1 mT. Vzz is the electric field gradient's principal value of largest size, and η is |Vxx − Vyy|/|Vzz|. In the methods other than HSE06, b and Vzz are from the principal values whose axes lie nearest to HSE06's. An atom's spin is the net spin, in electrons, of all the space that is nearer to it than to any other atom, so a vacancy's is shared among its neighbours. The parts by angular momentum are those within its PAW sphere, which misses much of a diffuse orbital and can take in some of a neighbour's. Places are in Å from the defect's middle. They and the axes are in the Cartesian frame of the primitive cell below. A small v is a vacancy.", "structure_in_HSE06": {"in_words": "One P lies on a 6-fold site of O, with 6 Mg at 2.31 Å.", "atoms_as_element_x_y_z_spin": ["P 0.00 0.00 0.00 0.59", "Mg -0.04 0.04 -2.31 0.03", "Mg 0.04 -0.03 2.31 0.03", "Mg -0.04 -2.31 0.04 0.03", "Mg 2.31 0.04 0.05 0.03", "Mg -2.31 -0.04 -0.04 0.03", "Mg 0.05 2.31 -0.04 0.03"]}, "spin_on_all_atoms_by_element": {"HSE06": {"Mg": 0.16, "O": 0.25, "P": 0.59}, "DD-PBE0": {"Mg": 0.16, "O": 0.23, "P": 0.61}, "r²SCAN": {"Mg": 0.15, "O": 0.27, "P": 0.58}, "PBEsol": {"Mg": 0.15, "O": 0.31, "P": 0.54}}, "isotopes": {"³¹P": {"I": "1/2", "γ/2π_MHz/T": 17.251, "natural_abundance_percent": 100.0, "tests_on_radicals": {"with s-like spin": {"all_electron_a_in_HSE06_MHz": 1159, "VASP's_error_percent": {"HSE06": 2, "r²SCAN": -4, "PBEsol": 3}}, "with pure p spin": {"all_electron_a_in_HSE06_MHz": 131, "VASP's_error_percent": {"HSE06": 14, "r²SCAN": -21, "PBEsol": 31}}, "VASP's_error_in_b_in_HSE06_percent": -1}}, "¹⁷O": {"I": "5/2", "γ/2π_MHz/T": -5.774, "Q_barn": -0.0256, "natural_abundance_percent": 0.038, "tests_on_radicals": {"with s-like spin": {"all_electron_a_in_HSE06_MHz": -275, "VASP's_error_percent": {"HSE06": 3, "r²SCAN": 15, "PBEsol": 6}}, "with pure p spin": {"all_electron_a_in_HSE06_MHz": -58.8, "VASP's_error_percent": {"HSE06": 5, "r²SCAN": 69, "PBEsol": 19}}, "VASP's_error_in_b_in_HSE06_percent": 2}}, "²⁵Mg": {"I": "5/2", "γ/2π_MHz/T": -2.608, "Q_barn": 0.199, "natural_abundance_percent": 10.0, "tests_on_radicals": {"with s-like spin": {"all_electron_a_in_HSE06_MHz": -177, "VASP's_error_percent": {"HSE06": 0, "r²SCAN": -6, "PBEsol": 0}}, "VASP's_error_in_b_in_HSE06_percent": 1}}}, "about_the_shells": "No symmetry was imposed on the runs. The approximate point group has those of the crystal's operations that keep the nearby atoms within 0.07 Å (0.2 Å in a flexible network, if its bonds match), and the main spins and their couplings within 15%, in HSE06 or on a mesh if one was run. Spins and tensors are averaged over it, since the supercell and its k-point often have less symmetry than the defect. Where they split like nuclei by more than that, the group found is too low. A shell is the nuclei of one element that lie about as far from the defect's middle and whose principal values match within about 5% of the largest, by symmetry or by chance. Its values are their mean, and its place, neighbours and axis are those of one of them. Only the defect's own atoms, those with the most spin and the most strongly coupled are given, and none that lies nearly as close to the defect's image in the next cell. The values are for one frozen structure, whose spin can be gathered on fewer atoms than ESR finds. A real centre that hops or tunnels between like distortions shows their average, and one on another of the host's sites may differ.", "approximate_point_group": "D3d", "shells": [{"nucleus": "³¹P", "count": 1, "role": "the defect's own and the one with the most spin in HSE06", "place_Å": "0.00 0.00 0.00", "neighbours": "6 Mg at 2.31 Å", "spin_on_each_atom": {"HSE06": 0.594, "DD-PBE0": 0.607, "r²SCAN": 0.583, "PBEsol": 0.537}, "spin_in_its_sphere_in_HSE06": {"s": 0.007, "p": 0.387, "d": 0.001}, "isotropic_a_MHz": {"r²SCAN": 56.6}, "axial_b_MHz": {"HSE06": 255, "DD-PBE0": 259, "r²SCAN": 248, "PBEsol": 232}, "principal_values_in_HSE06_MHz": [513, -251, -251], "axis_of_b_in_HSE06": "-0.58 0.58 0.58"}, {"nucleus": "¹⁷O", "count": 6, "place_Å": "2.13 0.01 -2.13", "from_the_nearest_atom_with_the_most_spin_Å": 3.01, "neighbours": "6 Mg at 2.09 to 2.18 Å", "spin_on_each_atom": {"HSE06": 0.041, "DD-PBE0": 0.039, "r²SCAN": 0.044, "PBEsol": 0.049}, "spin_in_its_sphere_in_HSE06": {"s": 0.002, "p": 0.033}, "isotropic_a_MHz": {"HSE06": -17.4, "DD-PBE0": -18.4, "r²SCAN": -19.4, "PBEsol": -14.3}, "core's_part_of_a_in_HSE06_MHz": 5.35, "axial_b_MHz": {"HSE06": -6.7, "DD-PBE0": -6.43, "r²SCAN": -7.29, "PBEsol": -7.58}, "principal_values_in_HSE06_MHz": [-30.9, -10.8, -10.7], "axis_of_b_in_HSE06": "0.71 0.06 -0.71", "quadrupole_coupling_eQVzz/h_MHz": {"HSE06": -0.51, "DD-PBE0": -0.54, "r²SCAN": -0.5, "PBEsol": -0.43}, "η_in_HSE06": 0.27}, {"nucleus": "²⁵Mg", "count": 6, "place_Å": "-2.31 -0.04 -0.04", "from_the_nearest_atom_with_the_most_spin_Å": 2.31, "neighbours": "5 O at 1.95 to 2.18 Å and 1 P at 2.31 Å", "spin_on_each_atom": {"HSE06": 0.026, "DD-PBE0": 0.026, "r²SCAN": 0.024, "PBEsol": 0.024}, "spin_in_its_sphere_in_HSE06": {"s": 0.002, "p": 0.003, "d": 0.002}, "isotropic_a_MHz": {"HSE06": -4.09, "DD-PBE0": -4.34, "r²SCAN": -3.43, "PBEsol": -3.68}, "axial_b_MHz": {"HSE06": -0.96, "DD-PBE0": -0.98, "r²SCAN": -0.94, "PBEsol": -0.84}, "principal_values_in_HSE06_MHz": [-6.02, -3.14, -3.12], "axis_of_b_in_HSE06": "0.98 0.15 0.15", "quadrupole_coupling_eQVzz/h_MHz": {"HSE06": -11.7, "DD-PBE0": -11.6, "r²SCAN": -12.4, "PBEsol": -11.3}, "η_in_HSE06": 0.03}, {"nucleus": "¹⁷O", "count": 6, "place_Å": "0.00 -2.18 2.18", "from_the_nearest_atom_with_the_most_spin_Å": 3.08, "neighbours": "6 Mg at 2.06 to 2.15 Å", "spin_on_each_atom": {"HSE06": -0.002, "DD-PBE0": -0.002, "r²SCAN": -0.003, "PBEsol": -0.002}, "spin_in_its_sphere_in_HSE06": {"p": -0.001}, "isotropic_a_MHz": {"HSE06": 2.27, "DD-PBE0": 2.39, "r²SCAN": 2.7, "PBEsol": 2.03}, "core's_part_of_a_in_HSE06_MHz": -0.17, "axial_b_MHz": {"HSE06": -0.07, "DD-PBE0": -0.08, "r²SCAN": -0.08, "PBEsol": -0.03}, "principal_values_in_HSE06_MHz": [2.35, 2.33, 2.14], "axis_of_b_in_HSE06": "-0.43 0.64 0.64", "quadrupole_coupling_eQVzz/h_MHz": {"HSE06": 1.16, "DD-PBE0": 1.17, "r²SCAN": 1.2, "PBEsol": 1.15}, "η_in_HSE06": 0.58}, {"nucleus": "¹⁷O", "count": 6, "place_Å": "-4.21 4.21 0.00", "from_the_nearest_atom_with_the_most_spin_Å": 5.95, "neighbours": "6 Mg at 2.09 to 2.10 Å", "spin_on_each_atom": {"HSE06": 0.002, "DD-PBE0": 0.001, "r²SCAN": 0.002, "PBEsol": 0.003}, "spin_in_its_sphere_in_HSE06": {"p": 0.001}, "isotropic_a_MHz": {"HSE06": -0.54, "DD-PBE0": -0.51, "r²SCAN": -0.79, "PBEsol": -0.67}, "core's_part_of_a_in_HSE06_MHz": 0.21, "axial_b_MHz": {"HSE06": -0.32, "DD-PBE0": -0.28, "r²SCAN": -0.39, "PBEsol": -0.49}, "principal_values_in_HSE06_MHz": [-1.17, -0.23, -0.21], "axis_of_b_in_HSE06": "0.71 -0.71 0.05", "quadrupole_coupling_eQVzz/h_MHz": {"HSE06": 0.12, "DD-PBE0": 0.13, "r²SCAN": 0.12, "PBEsol": 0.1}, "η_in_HSE06": 0.27}, {"nucleus": "²⁵Mg", "count": 2, "place_Å": "2.08 -2.08 -2.08", "from_the_nearest_atom_with_the_most_spin_Å": 3.61, "neighbours": "6 O at 2.09 to 2.12 Å", "spin_on_each_atom": {"HSE06": -0.001, "DD-PBE0": -0.002, "r²SCAN": -0.002, "PBEsol": -0.001}, "isotropic_a_MHz": {"HSE06": 0.48, "DD-PBE0": 0.48, "r²SCAN": 0.49, "PBEsol": 0.46}, "axial_b_MHz": {"HSE06": -0.09, "DD-PBE0": -0.09, "r²SCAN": -0.09, "PBEsol": -0.09}, "principal_values_in_HSE06_MHz": [0.57, 0.57, 0.3], "axis_of_b_in_HSE06": "0.58 -0.58 -0.58", "quadrupole_coupling_eQVzz/h_MHz": {"HSE06": 0.52, "DD-PBE0": 0.51, "r²SCAN": 0.58, "PBEsol": 0.48}}], "agreement_between_methods": {"about": "Each is against HSE06. The overlap is 1 − Σ|s − s′|/Σ(|s| + |s′|) over all atoms, and is 1 where their spins are the same. The counts and the mean are over the shells above that have a principal value of 5 MHz or more in HSE06, and the mean is of the changes' sizes, in the principal value whose axis lies nearest to that of HSE06's largest.", "DD-PBE0": {"overlap_of_the_atoms'_spins": 0.98, "shells_with_the_same_sign_of_a": "2 of 3", "same_strongest_shell": true, "mean_change_in_the_largest_principal_value_percent": 2}, "r²SCAN": {"overlap_of_the_atoms'_spins": 0.97, "shells_with_the_same_sign_of_a": "3 of 3", "same_strongest_shell": true, "mean_change_in_the_largest_principal_value_percent": 10}, "PBEsol": {"overlap_of_the_atoms'_spins": 0.93, "shells_with_the_same_sign_of_a": "3 of 3", "same_strongest_shell": true, "mean_change_in_the_largest_principal_value_percent": 5}}, "host_crystal": {"space_group": "Fm-3m", "primitive_cell_Å": ["2.1019 -2.1019 0.0000", "-2.1019 0.0000 -2.1019", "2.1019 2.1019 0.0000"], "supercell_matrix": [[1, 4, 5], [-1, -2, 3], [3, -2, -1]], "nearest_image_Å": 12.6}, "run_times": ["a rough start in PBEsol or PBEsol+U, an HSE06 relaxation, and the couplings in HSE06 and then in the three other methods, in VASP (160 atoms): 4,070 s on 16 vCPUs (AMD EPYC)."]}